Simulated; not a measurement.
{"formula": "YHBr2", "space_group": "R3m", "property": "refractive index and optical absorption", "method": {"name": "r²SCAN+rVV10 by independent particles, moved to HSE06's gap, without excitons, local fields, phonons or spin–orbit coupling", "program": "dft", "known_error": "In our tests on 54 crystals with direct gaps over 1.2 eV, it missed the refractive index measured below the gap by 3% on average, while Abbe numbers were about a quarter too high, and absorption near the edge was often only half the measured."}, "notes": ["Local fields would lower the index and the absorption most for light polarised perpendicular to its layers. In our tests on four layered semiconductors, that index less the one within the layers was 0.2 to 0.6 too high, so a large birefringence may be half the real one, and a small one many times too small or of the wrong sign.", "The onsets rest on HSE06's gap, which is too narrow in such halides, and leave out excitons, which lower a real edge and so take back part of that error. In our tests on five, that gap lay from 1.5 eV under the measured edge of absorption to 0.3 above it.", "Coordinates of k are in the reciprocal axes of the conventional cell.", "The remaining notes are on the crystal's structure and ground state.", "The gap of a halide in r²SCAN+rVV10 is typically 25 to 35% too narrow, by our tests."], "values": {"refractive_index_at_long_wavelengths": 2.08, "electronic_permittivity": 4.32, "refractive_index_at_589_nm": 2.14, "refractive_index_at_589_nm_by_polarisation": {"across c": 2.17, "along c": 2.08}, "birefringence_at_long_wavelengths": 0.07, "birefringence_at_589_nm": 0.084, "abbe_number": 24, "onset_of_direct_absorption_at_1_per_μm_eV": 4.68, "onset_above_band_gap_eV": 0.1, "onset_of_direct_absorption_at_10_per_μm_eV": 4.83, "direct_absorption_at_589_nm_per_μm": 0, "efficiency_of_an_ideal_solar_cell_0.5_μm_thick_by_direct_absorption_percent": 0.0}, "structure": {"cell": {"a": 3.816, "c": 21.022}, "sites": [["Y", "3a", 0, 0, 0], ["H", "3a", 0, 0, 0.3333], ["Br", "3a", 0, 0, 0.5758], ["Br", "3a", 0, 0, 0.7575]], "relaxed_in": "r²SCAN+rVV10", "starting_structure": "a calculated one from the Alexandria database"}, "ground_state": {"method": "r²SCAN+rVV10", "program": "dft", "energy_above_hull_meV_per_atom": 0, "magnetic_order": "none"}, "notes_on_the_results": {"notes": ["Every transition is moved up by 0.54 eV, which makes the least direct gap 4.64 eV, as in HSE06. The band gap in HSE06 is 4.58 eV, and without phonons nothing is absorbed between the two.", "The transition across r²SCAN+rVV10's least direct gap, at the zone-boundary point k = (0, 0, 1.5), is forbidden or nearly so: its Kane energy 2|p|²/m is under 0.01 eV. The first transition at that point whose mean Kane energy is 1 eV or more lies 0.05 eV higher.", "Some polarisation reaches 1 per μm at 4.68 eV, and at 4.88 eV all of them do, a spread of 0.20 eV. By axis, it is first reached at 4.68 eV across c and 4.88 eV along c.", "Up to 12 eV, the mean ε₂, smoothed by 0.1 eV, has 5 peaks, of which the lowest in energy and the most prominent are 3.0 at 5.0 eV, 6.4 at 6.4 eV, 9.3 at 7.0 eV and 7.0 at 8.3 eV."]}, "run_times": {"this_property": ["HSE06 single point with band energies (4 atoms, 64 k-points, bands at 3 k-points): 7 s on 16 vCPUs (Intel Xeon).", "r²SCAN+rVV10 single point with independent-particle optics (4 atoms, 242 k-points, 121-point k-mesh for the optics, 36 bands, k·p interpolation between the k-points): 28 s on 4 vCPUs (Intel Xeon).", "r²SCAN+rVV10 single point with independent-particle optics (4 atoms, 242 k-points, 1 k-point for the optics, 15 empty bands): 17 s on 4 vCPUs (Intel Xeon).", "Together these used 4.9 vCPU-minutes."]}}